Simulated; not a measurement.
{"formula": "Ti4Cr2Ga3C3", "space_group": "C2/c", "property": "altermagnetism and spin splitting", "method": {"name": "r²SCAN", "program": "dft", "known_error": "Its classing of a given order agreed with a second analysis for all 137 antiferromagnets in our tests, so it is as sure as the calculated order and structure."}, "notes": ["The remaining notes are on the crystal's structure and ground state.", "r²SCAN puts the magnetic metals Cr, Fe and Co too low in energy beside many of their compounds, so one that has been made can seem unstable, most of all where that element is among its competing phases.", "r²SCAN can give a metal moments that are too large, or that the real one lacks, and can choose the wrong order."], "values": {"is_altermagnet": false, "largest_spin_moment_within_a_sphere_μB": 1.49, "best_other_order_less_best_altermagnet_meV_per_magnetic_atom": -95}, "structure": {"cell": {"a": 9.009, "b": 5.205, "c": 13.335, "beta": 103.03}, "sites": [["Ti", "8f", 0.1136, 0.081, 0.0902], ["Ti", "8f", 0.2187, 0.0846, 0.4098], ["Cr", "8f", 0.058, 0.4152, 0.9194], ["Ga", "4e", 0, 0.8877, 0.25], ["Ga", "8f", 0.1523, 0.4311, 0.2493], ["C", "4c", 0.25, 0.25, 0], ["C", "8f", 0.0824, 0.2527, 0.5]], "relaxed_in": "r²SCAN", "starting_structure": "a calculated one from the Open Quantum Materials Database"}, "ground_state": {"method": "r²SCAN", "program": "dft", "energy_above_hull_meV_per_atom": 56, "magnetic_order": "antiferromagnetic"}, "notes_on_the_results": {"notes": ["In the calculated order, spins are opposed in all of the Cr–Cr pairs at 2.74 Å. The real crystal's pattern can be another.", "It isn't an altermagnet, since an inversion takes one spin's atoms to the other's, which makes the two spins' bands the same at every k-point. Of the orders that were searched, the best altermagnet lies 95 meV per Cr higher. That compares the best order of each sort on the structure and k-points of the search's rougher runs, and so leaves out what each gains by relaxing."]}}